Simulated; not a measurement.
{"formula": "Rb2TmInI6", "space_group": "R-3", "property": "effective masses", "method": {"name": "r²SCAN+rVV10 without spin–orbit coupling or phonons, as the bare bands' conductivity masses, averaged over each edge's carriers at 300 K", "program": "Our DFT code and BoltzTraP2 26.3.1", "known_error": "We have no test with 4f electrons in the core, and in our tests against HSE06 with spin–orbit coupling, r²SCAN's mean masses were 8% off for the electrons of 12 semiconductors and 13% off for the holes of nine, which were mostly too light."}, "notes": ["A carrier's mass is the harmonic mean over directions.", "The distance to the next band is the least at one k-point, among the states within 0.1 eV of the edge.", "Spin–orbit coupling on its heavy atoms can change the masses markedly.", "Real 4f levels, which are left out, can lie within the gap, and then take the place of a band edge.", "Coordinates of k are in the reciprocal axes of the conventional cell.", "The remaining notes are on the crystal's structure and ground state.", "Tm is calculated as trivalent, with its 4f electrons held in the core, so their moment and levels are left out. Its PAW file is pslibrary's, regenerated with an added f projector that was set by agreement with VASP.", "Tm's empty 4f level may really lie below the conduction band, and narrow the gap.", "The gap in r²SCAN+rVV10 is usually too narrow, unless a real 4f level lies inside it.", "With spin–orbit coupling a gap in r²SCAN+rVV10 is usually too narrow, so it needn't be nearer the real one than the gap without.", "The ground state's values with spin–orbit coupling are our DFT code's without it, plus the changes that VASP finds in r²SCAN, since our DFT code can't add it with our PAW files that hold 4f electrons in the core."], "caution": "The crystal's structure or ground state is in some doubt; see the notes after the results.", "structure": {"cell": {"a": 8.933, "c": 19.652}, "sites": [["Rb", "6c", 0, 0, 0.2425], ["Tm", "3a", 0, 0, 0], ["In", "3b", 0, 0, 0.5], ["I", "18f", 0.0359, 0.4241, 0.7529]], "relaxed_in": "r²SCAN+rVV10", "starting_structure": "a calculated one from the Alexandria database"}, "values": {"electron_mass_mₑ": 0.76, "electron_masses_by_direction_mₑ": {"in the ab plane": 0.66, "along c": 1.1}, "electron_density_of_states_mass_mₑ": 1.5, "effective_density_of_conduction_states_at_300_K_per_cm3": 4.5e+19, "conduction_bottom_at": "zone-boundary point k = (0, 0, 1.5)", "distance_to_the_next_conduction_band_eV": 0.31, "hole_mass_mₑ": 1.3, "hole_masses_by_direction_mₑ": {"in the ab plane": 1.4, "along c": 1.3}, "hole_density_of_states_mass_mₑ": 2.8, "effective_density_of_valence_states_at_300_K_per_cm3": 1.2e+20, "valence_top_at": "zone-boundary point k = (0.5, 0, 0.5)", "distance_to_the_next_valence_band_eV": 0.79}, "ground_state": {"method": "r²SCAN+rVV10", "program": "our DFT code", "energy_above_hull_meV_per_atom": 30, "magnetic_order_without_4f_moments": "none"}, "notes_on_the_results": {"notes": ["The remaining notes are on the crystal's structure and ground state.", "The crystal's relaxation moved far from the starting structure.", "The crystal's relaxation began in space group R3 with 10 atoms in the primitive cell, and ended within 0.03 Å of the higher symmetry of space group R-3.", "The ground state's band edges weren't searched for again with spin–orbit coupling, so its gap with that may be too wide."]}, "run_times": {"this_property": ["Our DFT code, r²SCAN+rVV10 single point with band energies (10 atoms, 3×3×3 k-mesh, bands at 23 k-points): 24 s on 4 vCPUs (Intel Xeon).", "Our DFT code, r²SCAN+rVV10 single point with band energies, 5 runs (10 atoms, 3×3×3 k-mesh): from 14 s (bands at 266 k-points) to 35 s (bands at 320 k-points) on 16 vCPUs, summing to 2.2 min.", "BoltzTraP2, band interpolation and Boltzmann transport (10 atoms, 4 bands, 653 irreducible k-points): 12 s on 4 vCPUs (Intel Xeon).", "Together these used 37 vCPU-minutes."]}}